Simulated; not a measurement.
{"formula": "Co2NiSi", "space_group": "I-4m2", "property": "optical response and colour of a metal", "method": {"name": "r²SCAN", "program": "dft", "known_error": "In our tests on 21 metals, its reflectance near 633 nm missed the measured one by 4 percentage points in the median, but by 19 to 28 in copper, TiN and AuAl₂, and in an earlier test by 38 in VN."}, "notes": ["The spectrum is that of independent particles, without local fields or spin–orbit coupling. The free electrons' damping isn't calculated, but taken as 0.1 eV. The transitions between bands are smeared by 0.1 eV, and their lifetimes, which would smooth peaks and dips, are left out.", "A reflectance is a flat surface's at normal incidence, and the colour is that of its mirror reflection in daylight. They and ε are means over polarisations. The film is free-standing and has that mean ε, and the sunlight is AM1.5G. The sphere is far smaller than the wavelength, and a value for a range is a mean over photon energy. The dip is the lowest clear local minimum from 390 to 750 nm, and its place is only rough.", "These are the figures of the magnetic order that is given, and can change much with that order. The plasma energy and colour can be far off if the moments are false.", "The lowest plasmon is taken as the first energy at which ε₁ rises through zero with an ε₂ under 2, or under 5 if that zero is sharp. The strongest peak of energy loss can lie far higher. Over 8 eV ε₁ often grazes zero, so the plasmon can be many eV wide, and another zero could have counted. Its energy hasn't been tested against measurement.", "The remaining notes are on the crystal's structure and ground state.", "r²SCAN puts the magnetic metals Cr, Fe and Co too low in energy beside many of their compounds, so one that has been made can seem unstable, most of all where that element is among its competing phases.", "r²SCAN can give a metal moments that are too large, or that the real one lacks, and can choose the wrong order."], "structure": {"cell": {"a": 3.561, "c": 6.63}, "sites": [["Co", "2a", 0, 0, 0], ["Co", "2c", 0, 0.5, 0.25], ["Ni", "2b", 0, 0, 0.5], ["Si", "2d", 0, 0.5, 0.75]], "relaxed_in": "r²SCAN", "starting_structure": "a calculated one from the Alexandria database"}, "values": {"unscreened_plasma_energy_of_free_electrons_eV": 5.5, "least_unscreened_plasma_energy_over_polarisations_eV": 5.2, "polarisation_of_plasmon_and_onset": "along c", "lowest_plasmon_eV": 19.82, "interband_onset_eV": null, "reflectance_percent": {"450 nm": 58, "550 nm": 63, "633 nm": 60, "650 nm": 59}, "permittivity_at_633_nm": {"ε1": -0.28, "ε2": 29}, "dip_in_reflectance": {"wavelength_nm": 720, "reflectance_percent": 57}, "interband_ε2": {"0.5 eV": 44, "0.75 eV": 29, "1 eV": 27, "1.25 eV": 31, "1.5 eV": 27, "2 eV": 28, "3 eV": 12, "5 eV": 6.7}, "plasmonic_quality_−ε1/ε2_at_633_nm": 0.01, "colour_CIELAB": {"L*": 83, "a*": -2, "b*": 3, "C*": 4}, "sunlight_absorbed_by_an_opaque_piece_percent": 38, "daylight_through_a_10_nm_film_percent": 17, "width_of_hyperbolic_range_eV": 0.0, "absorption_of_a_small_sphere_in_water_um2_per_um3": {"400 to 700 nm": 14, "700 to 1350 nm": 4.9}, "mean_interband_ε2_from_800_to_2500_nm": 30}, "ground_state": {"method": "r²SCAN", "program": "dft", "energy_above_hull_meV_per_atom": 75, "magnetic_order": "ferromagnetic"}, "notes_on_the_results": {"notes": ["The free electrons' plasma energy is 5.50 eV (5.2 across c and 6.1 along c). The plasmon is given for light polarised along c, where the crystal conducts best. That polarisation's ε₁ first rises through zero at 1.64 eV, but with an ε₂ of 21 that is too damped to count as a plasmon. The lowest zero that is sharp, or has little loss, is the plasmon at 19.82 eV.", "Up to 8 eV, the mean ε₂ of the transitions between bands has a local peak of 8.2 at 6.9 eV. For light polarised along c, the ε₂ of the transitions between bands is already over 1 at 0.3 eV, the lowest energy that is looked at, so no onset is given. A clear window, in which it stays under 1 just above the plasmon, is looked for only where the plasmon lies under 5 eV.", "At 633 nm, by axis, ε is −2.0 + 28i across c and 3.2 + 29i along c. Depending on the polarisation, it reflects 60% across c and 58% along c, a contrast of 3 points by the unrounded values.", "Between 0.5 and 5 eV, a small sphere of it in water absorbs with its most prominent peak at 4.16 eV, where its cross-section for each volume is 58 μm² per μm³ and ε is −1.1 + 6.0i for the polarisation that absorbs most. The sphere's plasmon needs ε₁ near −3.5 and a small ε₂.", "From 7.48 eV to 8 eV, the highest that is looked at, ε₁ is negative for one polarisation and positive for another, and that is the widest of several such stretches. But to count as hyperbolic it has to be larger in size than ε₂ in both, and no such range is 0.05 eV wide. Within that stretch it comes nearest at 7.93 eV, where ε is −0.57 + 6.6i across c and 0.63 + 7.1i along c."]}, "run_times": {"this_property": ["r²SCAN single point with independent-particle optics (4 atoms, 5,488 k-points, 61 bands, k·p interpolation between the k-points, spin-polarised): 5.7 min on 4 vCPUs (Intel Xeon)."]}}